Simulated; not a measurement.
{"formula": "C12H16CoN2O6", "space_group": "C2/c", "property": "relaxed structure and formation energy", "method": {"name": "r²SCAN+rVV10", "program": "dft", "known_error": "On molecular and organic crystals with hydrogen in our tests, none with a Hubbard U, it put 14 formation energies 0.1 eV per atom below their measured enthalpies, and made volumes 5% too small, on average. Its competing phases and elements may have used any of our builds. Put on one zero, their energies agreed within 0.13 meV per atom in nine of ten, but about one magnetic run in fifty ended in another state."}, "notes": ["The hull is built from a list of measured and predicted phases of these elements, in the same method. Most of those were relaxed by a learned potential and then loosely by DFT, which in a few left the potential's cell as it was.", "In our tests the cohesive energies of 22 transition metals missed by 0.4 eV per atom on average, and a compound carries its elements' errors in proportion.", "The formation energy leaves out zero-point energy, which matters with so much hydrogen.", "The cohesive energy is relative to free atoms, and not to free molecules.", "An organic compound can lie far above the hull and still keep, since its bonds change only over high barriers.", "The groups are judged by their atoms' distances, and leave out bonds to metals.", "A label such as H1 counts that element's sites, in the structure's order.", "The formation energy is relative to N₂ molecules, H₂ molecules, ferromagnetic fcc Co (lower in r²SCAN+rVV10 than its usual form), graphite and O₂ molecules.", "Our list of phases has no other structure of this formula, so none was compared.", "Without a U, the gap in r²SCAN+rVV10 of a compound with moments on an open d shell can be several times too narrow.", "r²SCAN+rVV10 can choose the wrong magnetic order, or give one to a crystal that really has none."], "caution": "Some of these results are doubtful; see the notes after them.", "values": {"formation_energy_eV_per_atom": -0.423, "energy_above_hull_meV_per_atom": 160, "cohesive_energy_eV_per_atom": 4.79, "band_gap_eV": 1.77, "gap_is_direct": true, "least_direct_gap_eV": 1.77, "density_g_per_cm3": 1.71, "volume_Å3_per_atom": 9.02, "magnetic_order": "antiferromagnetic", "kind_of_order_is_decided_in_this_method": false, "net_moment_μB_per_formula_unit": 0.0, "covalent_groups_of_non_metals_per_formula_unit": {"C5H5N": 2, "CHO2": 2, "H2O": 2}, "dimensions_of_bonding": 0, "is_polar": false, "nearest_neighbours_Å": {"H–O": 0.99, "H–C": 1.08, "C–O": 1.25, "N–C": 1.34, "Co–O": 2.08}, "neighbours": {"N": "2 C at 1.34 Å (118° apart) and 1 Co at 2.10 Å", "H1, H2, H3, H4, H5 and H6": "1 C at 1.08 to 1.11 Å", "H7": "1 O at 0.99 Å, facing 1 O at 1.73 Å (O–H···O 166°)", "H8": "1 O at 0.99 Å, facing 1 O at 1.77 Å (O–H···O 166°)", "Co": "4 O (2 at 2.08 and 2 at 2.09 Å) and 2 N at 2.10 Å [CoO₄N₂ octahedron, angles 87 to 93°]", "C1, C2 and C4": "1 H at 1.08 Å and 2 C at 1.38 to 1.39 Å (C–C–C 119°)", "C3 and C5": "1 H at 1.08 Å, 1 N at 1.34 Å and 1 C at 1.38 to 1.39 Å (N–C–C 122 to 123°)", "C6": "1 H at 1.11 Å and 2 O at 1.25 and 1.26 Å (O–C–O 125°)", "O1": "1 C at 1.26 Å", "O2": "2 H at 0.99 Å (104° apart) and 1 Co at 2.09 Å", "O3": "1 C at 1.25 Å and 1 Co at 2.08 Å (C–O–Co 124°)"}, "lowest_mixture_of_other_formulas": [{"formula": "C", "share_of_atoms": 0.311}, {"formula": "H2O", "space_group": "R-3", "share_of_atoms": 0.243, "formation_energy_eV_per_atom": -1.067, "structure_is_from": "the Materials Project"}, {"formula": "(NH4)2CO3·H2O", "space_group": "Pnma", "share_of_atoms": 0.23, "formation_energy_eV_per_atom": -0.855, "structure_is_from": "OQMD"}, {"formula": "NH3·H2O", "space_group": "Pbca", "share_of_atoms": 0.189, "formation_energy_eV_per_atom": -0.675}, {"formula": "Co", "share_of_atoms": 0.027}], "energy_above_that_mixture_meV_per_atom": 160}, "structure": {"cell": {"a": 15.964, "b": 6.175, "c": 14.231, "beta": 107.87}, "sites": [["N", "8f", 0.1158, 0.1726, 0.9418], ["H", "8f", 0.0192, 0.2432, 0.1541], ["H", "8f", 0.0803, 0.4248, 0.6242], ["H", "8f", 0.081, 0.4901, 0.9519], ["H", "8f", 0.1308, 0.0498, 0.682], ["H", "8f", 0.1393, 0.1524, 0.431], ["H", "8f", 0.1734, 0.404, 0.7892], ["H", "8f", 0.2078, 0.3522, 0.1667], ["H", "8f", 0.2509, 0.4394, 0.6404], ["Co", "4c", 0.25, 0.25, 0], ["C", "8f", 0.0004, 0.079, 0.3692], ["C", "8f", 0.0337, 0.2935, 0.6161], ["C", "8f", 0.0555, 0.3304, 0.9269], ["C", "8f", 0.0618, 0.0849, 0.6467], ["C", "8f", 0.0883, 0.0295, 0.4146], ["C", "8f", 0.2024, 0.4475, 0.3299], ["O", "8f", 0.1995, 0.2771, 0.2803], ["O", "8f", 0.2201, 0.4267, 0.111], ["O", "8f", 0.2359, 0.4609, 0.4217]], "relaxed_in": "r²SCAN+rVV10", "before_relaxation": {"source": "a measured one from the Crystallography Open Database", "space_group": "C2/c", "cell": {"a": 16.564, "b": 6.3, "c": 14.597, "beta": 109.73}, "sites": [["N", "8f", 0.1156, 0.1701, 0.9394], ["H", "8f", 0.0134, 0.2172, 0.1479], ["H", "8f", 0.0702, 0.3899, 0.6242], ["H", "8f", 0.074, 0.4604, 0.9435], ["H", "8f", 0.1157, 0.0489, 0.6733], ["H", "8f", 0.129, 0.1354, 0.4246], ["H", "8f", 0.1828, 0.422, 0.7958], ["H", "8f", 0.209, 0.367, 0.155], ["H", "8f", 0.245, 0.451, 0.632], ["Co", "4c", 0.25, 0.25, 0], ["C", "8f", 0.003, 0.0781, 0.3706], ["C", "8f", 0.0305, 0.2808, 0.616], ["C", "8f", 0.0563, 0.322, 0.9251], ["C", "8f", 0.0576, 0.0792, 0.6444], ["C", "8f", 0.0885, 0.0274, 0.4134], ["C", "8f", 0.2049, 0.455, 0.3303], ["O", "8f", 0.2032, 0.2907, 0.2813], ["O", "8f", 0.2211, 0.4315, 0.1092], ["O", "8f", 0.2329, 0.47, 0.42]]}}, "measured": ["Measured at an unlisted temperature: a = 16.564 Å, b = 6.300 Å, c = 14.597 Å and β = 109.73° (Gao et al., Acta Crystallographica E, 2004; COD 2203838). The relaxed volume is 6.9% smaller. In the measured cell, the relaxed fractional coordinates put every atom but H within 0.11 Å of its measured place, and every H within 0.28 Å. A measured place of H is often rough, above all where it was found with X-rays, which hardly see H and put it too near the atom that it is bonded to."], "notes_on_the_results": {"notes": ["DFT reaches this structure both by itself and after a learned potential has taken the relaxation's first steps. No distortion of lower symmetry was looked for, except any that an order of spins or orbitals brings, so the crystal may be unstable against one.", "The lowest orders that were compared lie within 1 meV per magnetic atom of each other, so in this method the crystal would order only below about 10 K, if at all, unless other pairs of spins couple more strongly.", "Its volume ends 7% smaller than in the measured structure from which it began. The calculation leaves out thermal and zero-point expansion.", "The strongest bonds, judged by their lengths, form separate CoC₁₂O₆N₂H₁₆ groups, and the shortest contact between those is H–O at 1.73 Å. Between atoms other than H it is O–O at 2.69 Å.", "The magnetic order is undecided, since the lowest states are too close to rank with confidence.", "The band gap is direct, at Γ."]}, "run_times": {"relaxation_and_ground_state": ["The learned potential PET-OMat, first guess at the structure, which DFT may not use (74 atoms): 21 s on 4 vCPUs (Intel Xeon).", "r²SCAN+rVV10 single point, 13 runs: from 10 s (74 atoms, 15 k-points, light settings) to 40 s (148 atoms, 8 k-points, spin-polarised, light settings) on 16 vCPUs, summing to 5.1 min.", "r²SCAN+rVV10 relaxation, 4 runs (74 atoms, spin-polarised): from 31 s (15 k-points, 9 steps) to 2.9 min (72 k-points, 2 steps) on 16 vCPUs, summing to 5.7 min.", "r²SCAN+rVV10 single point with band energies, 2 runs (74 atoms, 72 k-points, spin-polarised): 65 s (bands at 39 k-points) and 73 s (bands at 86 k-points) on 16 vCPUs (AMD EPYC).", "Together these used 3.5 vCPU-hours."]}}